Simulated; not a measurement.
{"formula": "KBi(NH3)", "space_group": "Cm", "property": "band gap", "method": {"name": "HSE06, without phonons or spin–orbit coupling, but for the values that name the coupling", "program": "dft", "known_error": "In our tests HSE06 closed several narrow gaps, of up to 0.3 eV, and an optical one of 0.75 eV. A zero can also be false where the real crystal has a lower symmetry."}, "notes": ["The calculation keeps the crystal's symmetry, so it could miss a gap that needs orbitals or charges to order, or atoms to pair."], "values": {"band_gap_eV": 0.0, "band_gap_with_spin_orbit_eV": 0.0}, "structure": {"cell": {"a": 5.104, "b": 15.569, "c": 5.564, "beta": 92.47}, "sites": [["K", "4b", 0, 0.1365, 0], ["Bi", "4b", 0.0038, 0.3035, 0.4924], ["N", "2a", 0.3925, 0, 0.9167], ["N", "2a", 0.9674, 0, 0.3863], ["H", "2a", 0.485, 0, 0.0824], ["H", "2a", 0.7903, 0, 0.4639], ["H", "4b", 0.0673, 0.0519, 0.4548], ["H", "4b", 0.4578, 0.0525, 0.8256]], "relaxed_in": "r²SCAN", "starting_structure": "a calculated one from the Open Quantum Materials Database"}, "ground_state": {"method": "r²SCAN", "program": "dft", "energy_above_hull_meV_per_atom": 12, "band_gap_eV": 0.0, "band_gap_with_spin_orbit_eV": 0.0, "magnetic_order": "none"}, "notes_on_the_results": {"notes": ["When HSE06 is made self-consistent with spin–orbit coupling, there is still no gap."]}, "run_times": {"this_property": ["HSE06 single point with band energies (12 atoms, 72 k-points, bands at 7 k-points): 32 s on 16 vCPUs (Intel Xeon).", "r²SCAN+SOC single point with band energies (12 atoms, 135 k-points, with a search for the band edges over many further k-points): 28 s on 16 vCPUs (Intel Xeon).", "HSE06+SOC single point with band energies (12 atoms, 72 k-points, bands at 5 k-points): 4.6 min on 16 vCPUs (Intel Xeon).", "Together these used 89 vCPU-minutes."]}}